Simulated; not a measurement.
{"material": "amorphous Ge₁₈Te₈₂", "family": "selector and phase-change alloys", "design": {"base": "Te", "second": "Ge", "second_percent": 18, "third": null, "third_percent": 0, "fourth": null, "fourth_percent": 0}, "nominal_atomic_percent": {"Ge": 18.0, "Te": 82.0}, "method": "One cell of this glass, which learned potentials quenched from the melt and DFT then relaxed. One cell's values scatter about the glass's. The melts were cooled under a load, which was chosen to bring six trial glasses near their measured densities. So fast a quench leaves more disorder than a real glass has, and the composition may really crystallise or unmix. VASP then calculated the cells in r²SCAN+rVV10 at one k-point, without spin. A cell counts as relaxed if no force is over 0.15 eV/Å. A learned potential proposes how the ions follow a strain or a field, and directions in which it slides are pinned. That can leave one cell's modulus a fifth too high. The moduli are Voigt's averages, an upper bound. Neighbours are counted within 0.4 Å of the sum of their covalent radii but not across four-membered rings, and their means are over the atoms. The mean bond length averages each kind of bond's median. The formation energy is from the elements' crystals and molecules, whose runs had their own cutoff and k-meshes, with no correction. The electrons' responses are plain r²SCAN's. The spectrum is of independent electrons on a finer mesh, with the empty bands raised by HSE06's shift. Tauc's line is fitted where α is 100,000 to 400,000 per cm. The index is at 1550 nm, from that spectrum alone. The index leaves out the defects' absorption, below the Tauc gap or under 0.25 eV in r²SCAN. A nearly gapless cell's index can be a fifth from the others'.", "check_against_measurements": {"summary": "Against measurements on chalcogenide films and glasses, this method's mean error, and its root-mean-square error in a change, were: density 3% low and 4% (32 cases, and 1 with no value); Young's modulus 14% low and 20% (32 cases); index 7% high and 11% (18 cases); dielectric constant κ 4% high and 24% (8 cases, and 2 with no value); Tauc gap 22% low and 29% (27 cases). Over amorphous materials of all sorts, they were 1% high and 2% for 50 bond lengths, and 1% high and 13% for 53 coordination numbers. Between like materials the Tauc gap did no better than predicting no change. There were too few cases to judge dielectric constant κ. No formation energy or thermal conductivity was compared.", "properties": {"density": {"bar": "met", "least_change_taken_as_resolved": "10%"}, "Young's modulus": {"bar": "missed, with an error in a change of 20%, against a bar of 13% and 44% for predicting no change", "least_change_taken_as_resolved": "22%"}, "refractive index": {"bar": "missed, with an error in a change of 11%, against a bar of 3.5% and 22% for predicting no change", "least_change_taken_as_resolved": "13%"}, "mean bond length": {"bar": "missed, with an error in a change of 2.7% among films, against a bar of 2% and 22% for predicting no change", "least_change_taken_as_resolved": "4%"}, "mean coordination number": {"bar": "missed, with an error in a change of 13% (15% among films), against a bar of 10% and 69% for predicting no change", "least_change_taken_as_resolved": "17%"}}, "failed": {"Tauc gap, between like materials": "an error in a change of 29%, against a bar of 9% and 24% for predicting no change"}}, "atoms_in_the_cell": {"Ge": 18, "Te": 82}, "density_g_per_cm3": 5.414, "youngs_modulus_gpa": 18.458, "mean_coordination": 2.5, "mean_bond_length_angstrom": 2.726, "formation_energy_ev_per_atom": 0.095, "refractive_index": 4.494, "tauc_gap_ev": 0.581, "bulk_modulus_gpa": 15.267, "shear_modulus_gpa": 7.107, "hse06_gap_between_levels_at_gamma_ev": 0.335, "failures": ["It gave no response to a field. Its gap in r²SCAN is under 0.25 eV, which is too narrow for a finite field."], "structure_from_the_learned_potential": {"cubic_cell_side_angstrom": 15.145, "positions_angstrom": {"Ge": [[10.049, 2.852, 0.165], [6.921, 4.969, 5.279], [12.468, 12.456, 14.88], [15.133, 2.253, 3.304], [8.637, 5.094, 2.269], [5.148, 11.004, 11.528], [13.132, 0.461, 5.627], [14.526, 6.883, 6.816], [14.835, 13.534, 2.766], [13.226, 10.282, 7.17], [1.868, 9.71, 6.323], [10.144, 10.88, 2.21], [6.878, 5.424, 9.092], [3.754, 12.265, 8.625], [7.993, 7.667, 6.975], [11.378, 6.337, 0.338], [2.092, 4.708, 8.404], [15.027, 3.72, 5.284]], "Te": [[10.603, 8.636, 3.522], [2.663, 6.075, 14.899], [14.181, 10.699, 11.976], [11.032, 0.491, 14.913], [5.507, 14.996, 2.544], [11.506, 11.998, 6.249], [14.674, 9.543, 5.097], [12.127, 12.54, 2.389], [6.576, 13.469, 11.517], [9.373, 5.752, 5.78], [14.239, 13.256, 5.541], [5.16, 4.772, 10.899], [13.627, 14.797, 11.413], [10.218, 1.614, 11.585], [5.51, 2.868, 14.432], [10.496, 12.896, 11.672], [4.773, 2.82, 3.496], [5.03, 14.242, 13.673], [8.659, 13.483, 8.761], [8.526, 3.465, 8.246], [1.508, 6.983, 11.983], [0.55, 1.242, 10.502], [7.76, 1.546, 10.155], [3.665, 2.703, 9.017], [1.508, 11.439, 2.615], [8.005, 9.916, 5.636], [12.794, 5.526, 13.401], [10.736, 5.21, 9.701], [6.777, 8.926, 12.28], [9.63, 14.67, 4.742], [2.712, 0.606, 7.212], [14.688, 11.571, 8.904], [9.893, 10.167, 14.892], [8.338, 7.575, 9.599], [6.956, 8.563, 3.207], [13.588, 1.503, 14.462], [12.616, 8.237, 1.615], [3.105, 0.383, 1.32], [2.988, 12.342, 0.282], [3.332, 6.821, 9.608], [14.782, 1.865, 7.073], [13.054, 5.294, 5.071], [1.28, 8.826, 8.69], [12.229, 2.865, 10.015], [4.521, 9.991, 3.219], [3.064, 9.787, 14.232], [12.829, 1.121, 3.134], [2.73, 12.164, 6.225], [11.565, 4.206, 1.83], [5.677, 9.076, 14.827], [0.318, 3.412, 1.066], [2.347, 4.945, 2.282], [8.639, 12.389, 13.775], [3.172, 8.085, 4.767], [5.552, 6.448, 7.016], [7.85, 2.621, 1.458], [14.748, 4.964, 9.067], [5.827, 5.657, 2.987], [2.088, 5.044, 5.812], [11.513, 10.277, 11.463], [14.631, 10.813, 14.776], [2.817, 15.125, 11.958], [8.165, 12.242, 3.242], [5.451, 10.375, 8.96], [6.567, 2.452, 5.594], [12.53, 7.175, 10.788], [2.317, 12.477, 10.812], [4.976, 14.609, 8.444], [1.017, 4.095, 11.709], [5.942, 12.26, 1.408], [9.488, 10.881, 8.097], [2.762, 2.575, 13.537], [12.172, 8.005, 7.902], [14.756, 14.001, 14.814], [7.309, 14.19, 6.422], [1.63, 0.191, 3.739], [5.47, 5.673, 14.615], [14.882, 7.108, 14.401], [10.886, 0.963, 6.794], [9.511, 4.119, 13.068], [12.756, 13.689, 9.014], [8.784, 6.427, 14.98]]}}, "structure_relaxed_by_dft": {"cubic_cell_side_angstrom": 15.341, "positions_angstrom": {"Ge": [[10.112, 2.881, 0.347], [6.802, 5.337, 5.482], [12.614, 12.799, 15.036], [0.324, 2.454, 3.196], [8.716, 5.038, 2.529], [5.345, 11.079, 11.859], [13.514, 0.478, 5.516], [14.785, 6.921, 6.962], [15.226, 13.854, 2.654], [13.454, 10.334, 7.207], [1.914, 9.834, 6.479], [10.402, 11.135, 2.24], [6.986, 5.755, 9.238], [3.876, 12.333, 8.8], [8.252, 7.989, 7.159], [11.405, 6.47, 0.435], [2.047, 4.596, 8.471], [0.041, 3.773, 5.26]], "Te": [[10.935, 8.899, 3.577], [3.283, 6.215, 14.944], [14.273, 10.765, 12.138], [11.318, 0.677, 14.867], [5.831, 14.842, 2.446], [11.872, 12.221, 6.303], [14.969, 9.655, 5.18], [12.436, 12.754, 2.384], [6.745, 13.611, 11.758], [9.339, 5.951, 5.831], [14.616, 13.442, 5.499], [5.257, 4.968, 11.019], [13.501, 14.839, 11.599], [9.871, 1.685, 11.92], [5.138, 2.411, 13.77], [10.54, 12.836, 11.732], [4.989, 3.001, 3.327], [4.979, 14.563, 13.585], [8.802, 13.835, 8.656], [8.389, 3.629, 8.338], [1.117, 6.759, 12.252], [0.245, 0.972, 10.603], [7.599, 1.681, 10.15], [3.522, 2.561, 9.218], [1.743, 11.778, 2.574], [8.28, 10.219, 5.739], [12.554, 5.587, 13.529], [10.819, 5.204, 9.86], [6.906, 8.998, 12.607], [9.814, 14.82, 4.627], [2.601, 0.489, 7.533], [14.838, 11.577, 9.02], [9.979, 10.328, 15.147], [8.638, 7.8, 9.777], [7.118, 8.658, 3.44], [13.898, 1.669, 14.712], [12.749, 8.421, 1.528], [3.526, 0.401, 1.263], [3.098, 12.266, 0.141], [3.245, 6.581, 9.806], [14.949, 1.991, 7.123], [13.44, 5.434, 5.068], [1.403, 9.134, 8.912], [11.969, 2.698, 10.366], [4.698, 10.044, 3.399], [3.195, 9.421, 14.852], [13.375, 1.243, 3.018], [2.935, 12.231, 6.36], [11.748, 4.316, 1.869], [5.935, 9.198, 15.215], [0.194, 4.093, 1.17], [2.018, 6.02, 2.105], [8.834, 12.606, 14.029], [3.204, 8.181, 4.877], [5.706, 7.039, 7.248], [7.934, 2.594, 1.705], [14.881, 4.943, 9.076], [5.919, 5.813, 3.058], [2.312, 4.904, 5.884], [11.616, 10.236, 11.704], [14.755, 11.066, 14.924], [2.499, 15.001, 11.878], [8.296, 12.375, 3.155], [5.679, 10.522, 9.247], [6.309, 2.822, 5.796], [12.646, 7.098, 10.953], [2.273, 12.432, 10.963], [5.019, 14.68, 8.476], [0.939, 3.873, 11.993], [5.933, 12.214, 1.219], [9.735, 11.242, 8.104], [2.391, 2.741, 14.138], [12.397, 8.017, 7.922], [14.956, 14.196, 14.924], [7.541, 14.507, 6.311], [1.914, 0.282, 3.551], [5.699, 4.976, 15.059], [14.846, 6.88, 14.548], [11.215, 1.004, 6.563], [9.3, 4.294, 13.534], [12.731, 13.679, 9.156], [8.79, 6.527, 0.088]]}}, "run_times": ["melt and quench on a learned NEP in LAMMPS, and an anneal on PET-MAD-S 1.6, 6 runs (100 atoms): 797 to 1,268 s each on 4 vCPUs (AMD EPYC).", "r²SCAN+rVV10 relaxation in VASP, 6 runs (100 atoms): 1,145 to 1,983 s each on 16 vCPUs (AMD EPYC, Intel Xeon).", "a step, with no result, 4 runs: 60 to 135 s each on 16 vCPUs (AMD EPYC, Intel Xeon).", "r²SCAN+rVV10 elastic constants in VASP, 6 runs (100 atoms): 953 to 1,528 s each on 16 vCPUs (AMD EPYC, Intel Xeon).", "HSE06 levels in VASP, 4 runs (100 atoms): 175 to 320 s each on 16 vCPUs (AMD EPYC, Intel Xeon).", "r²SCAN optical spectrum in VASP, 4 runs (100 atoms): 408 to 884 s each on 16 vCPUs (AMD EPYC, Intel Xeon)."]}